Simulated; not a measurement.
{"fragment": "BO", "formula": "BO", "face": "NiSi(111)", "about": "Part of a survey of atoms and small clusters of C, B, Si and P, some with N or O, which a precursor or co-reactant might leave in the thermal atomic layer deposition of NiSi on itself. The slab was cut from the crystal at rev-vdW-DF2's lattice (a = 5.156, b = 3.364, c = 5.600 Å), and is 8.2 Å thick, with its lowest 57% of atoms held and Ni and Si outermost. In rev-vdW-DF2 it had the lowest surface energy, by only 1 to 3%, of 39 endings of 9 low-index faces that aren't polar, each in its smallest cell, at chemical potentials midway between those of the film's equilibria with its two neighbouring solids. In rev-vdW-DF2's tests of this slab with Cl, CO and an adatom, a finer k-mesh than the energies' moved an energy of adsorption by up to 0.01 eV (0.8%), a wider cell (where the site was the same) by 0.009 eV (0.7%), and more held layers by 0.03 eV (2.3%), where the percentages are of those energies' mean size.", "method": "Plane-wave PAW DFT. rev-vdW-DF2 made the structures and vibrations, from starts that learned potentials proposed, and r²SCAN+rVV10, optB88-vdW and RPBE are single points on those structures. optB88-vdW is close kin to rev-vdW-DF2, so their agreement shows little, and RPBE has no dispersion, so it binds large fragments too weakly. A star marks what is adsorbed. Each fragment is alone in its cell on a clean face, where a film that grows is crowded and rough. Energies are electronic, with no zero-point energy unless they say so. The slab is Ni42Si48, with its lowest 51 atoms held, in a cell of 1.16 nm² by 22.5 Å, with a dipole correction. Its k-mesh is 2×2 shifted for structures and 3×3 shifted for energies, which are extrapolated from a Gaussian smearing of 0.2 eV. Each energy had a search for lower electronic states. rev-vdW-DF2's also tested for a magnet, and the other methods have spin only where it found one. Free molecules and solids were relaxed in rev-vdW-DF2 too, in cells and meshes of their own, and each method has one cutoff for them and the slab. Atoms count as bonded within 1.22 times the sum of their covalent radii plus 0.1 Å, and hollows of different stacking aren't told apart. Wavenumbers are with the slab held still, so by the reduced mass the stretch of a bond to one of its atoms is too low, by up to about half where that atom is much the lighter.", "search": "The learned potential PET-MAD relaxed 40 starts, which were made by docking it at random sites. It then tried 16 changes to the lowest. Another learned potential relaxed 48 more starts. DFT relaxed 2 of the proposed structures.", "known_errors": ["Against 9 binding energies of H, O and small molecules on Ru, Rh and Ir, derived from measurements, the mean absolute error was 0.33 eV (29% of the mean size) in rev-vdW-DF2, 0.49 (43%) in r²SCAN+rVV10, 0.33 (29%) in optB88-vdW and 0.29 (25%) in RPBE. In rev-vdW-DF2, all of them were too strong. RPBE's error is mostly that of NH₃ and two alkanes, which it binds too weakly or not at all. In rev-vdW-DF2, 7 differences between them of over 0.2 eV (0.61 on average) were 25% off, and 100% had the right sign. So rev-vdW-DF2 missed our pass mark (0.2 eV and 25%, with differences under 50% off and 85% right in sign). Trends between faces are barely tested. No measured case had a halogen, a precursor or a large ligand, or was on Mo or a compound.", "No measured case had B, Si, P, a bare cluster or a C–C scission, and the error in an energy of formation grows with each atom.", "A random 75 early fragments were searched again, about three times as hard and from another seed. In rev-vdW-DF2 that found a state over 0.1 eV lower (3% of a mean formation energy) in 6 of them, by at most 0.8 eV. The larger ones among them had had about 50 to 65 starts on PET-MAD, where later ones have 112."], "formation_energy_eV": {"reaction": "BH3(g) + H2O(g) → BO* + 2.5 H2(g)", "rev-vdW-DF2": -2.25, "r²SCAN+rVV10": -2.39, "optB88-vdW": -2.15, "RPBE": -1.77, "range": "0.62 eV, 29% of their mean size (0.24 eV without RPBE)", "signs": "agree"}, "in_rev-vdW-DF2": {"bonded": "B to 2 Ni and 3 Si; O to 1 Si", "bonds_to_the_slab_Å": {"B1–Si(s)": [2.12, 2.16, 2.25], "B1–Ni(s)": [2.23, 2.46], "O2–Si(s)": [1.71]}, "own_bonds_Å": {"B1–O2": 1.42}, "bader_charge_e": -1.24, "bader_charges_e": {"B1": 0.36, "O2": -1.6}, "work_function_eV": {"clean": 4.92, "with_it": 5.07}, "d_band_centre_of_the_bonded_atoms_when_clean_eV": -2.1, "largest_move_of_a_slab_atom_Å": 0.2, "poses_and_their_eV_above_it_on_the_structures_mesh": [["B to 2 Ni and 3 Si; O to 1 Si", 0.0], ["B to 1 Ni and 3 Si; O to 1 Si", 0.31]], "structure_Å": "B1 0.00 0.00 0.15; O2 0.92 -0.22 1.21; Ni(s) 1.25 0.97 -1.43; Si(s) -0.74 1.87 -0.63; Si(s) -1.11 -1.76 -0.27; Ni(s) -2.43 0.20 -0.20; Si(s) 2.15 -0.68 0.11"}, "run_times": ["a search for a fragment's poses with the learned potential PET-MAD (92 atoms): 219 s on 16 vCPUs (Intel Xeon).", "relaxations with a learned potential, and not DFT (92 atoms): 7 s on one shared H100.", "rev-vdW-DF2 relaxation of a slab, 3 runs (90 to 92 atoms): 40 to 166 s each on 16 vCPUs (AMD EPYC, Intel Xeon).", "rev-vdW-DF2 single point on a slab, with a search for lower electronic states, 3 runs (90 to 92 atoms): 17 to 251 s each on 16 vCPUs (AMD EPYC).", "r²SCAN+rVV10 single point on a slab, with a search for lower electronic states, 2 runs (90 to 92 atoms): 106 to 145 s each on 16 vCPUs (AMD EPYC).", "optB88-vdW single point on a slab, with a search for lower electronic states, 2 runs (90 to 92 atoms): 37 to 128 s each on 16 vCPUs (AMD EPYC, Intel Xeon).", "RPBE single point on a slab, with a search for lower electronic states, 2 runs (90 to 92 atoms): 27 to 40 s each on 16 vCPUs (AMD EPYC).", "rev-vdW-DF2 force constants of an adsorbate by finite differences in the DFT code (92 atoms): 149 s on 16 vCPUs (AMD EPYC)."]}